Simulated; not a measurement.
{"formula": "La2ZrO5", "space_group": "Pnma", "property": "infrared spectrum", "method": {"name": "r²SCAN, from the harmonic vibrations at Γ and the Born charges", "program": "dft", "known_error": "In our tests of r²SCAN on 200 measured infrared and Raman lines of 41 crystals, half of the frequencies were within 1.6% and nine in ten within 7%, soft ones worst, but no intensity was compared with a measurement."}, "notes": ["By symmetry, the optical modes are 16Ag + 8B1g + 16B2g + 8B3g, seen in Raman spectra alone; 15B1u + 7B2u + 15B3u, seen in infrared spectra alone; and 8Au, seen in neither.", "Only a few kinds of bond are examined in naming a mode's motion, so it may also stretch others.", "The lines are at their harmonic, transverse frequencies. Stability away from Γ wasn't calculated. Intensities are areas, averaged over directions and for a mole of the formula as it's written. A relative one has the largest as 100, and is null where symmetry forbids the line. Brackets give the direction of the field that is absorbed. Only the main shares of the kinetic energy are given.", "The remaining notes are on the crystal's structure and ground state.", "The gap in r²SCAN is typically 20 to 30% too narrow, by our tests."], "values": {"infrared_active_lines": 37, "strongest_line_cm-1": 295, "its_intensity_km_per_mol": 1489, "total_intensity_km_per_mol": 8736, "highest_polar_longitudinal_frequency_cm-1": 666, "lines": [{"frequency_cm-1": 57, "symmetry": "Ag", "relative_intensity": null, "raman_active": true, "kinetic_energy": "La 91%"}, {"frequency_cm-1": 57, "symmetry": "Ag", "relative_intensity": null, "raman_active": true, "kinetic_energy": "La 82%"}, {"frequency_cm-1": 59, "symmetry": "Au", "relative_intensity": null, "raman_active": false, "kinetic_energy": "La 82%"}, {"frequency_cm-1": 63, "symmetry": "B1u (∥ c)", "relative_intensity": 0, "raman_active": false, "kinetic_energy": "La 63%, Zr 26%"}, {"frequency_cm-1": 66, "symmetry": "B2g", "relative_intensity": null, "raman_active": true, "kinetic_energy": "La 87%"}, {"frequency_cm-1": 66, "symmetry": "B3g", "relative_intensity": null, "raman_active": true, "kinetic_energy": "La 96%"}, {"frequency_cm-1": 67, "symmetry": "B1g", "relative_intensity": null, "raman_active": true, "kinetic_energy": "La 91%"}, {"frequency_cm-1": 74, "symmetry": "B3u (∥ a)", "relative_intensity": 0, "raman_active": false, "kinetic_energy": "La 98%"}, {"frequency_cm-1": 75, "symmetry": "Au", "relative_intensity": null, "raman_active": false, "kinetic_energy": "La 70%, Zr 19%"}, {"frequency_cm-1": 92, "symmetry": "B1u (∥ c)", "relative_intensity": 0, "raman_active": false, "kinetic_energy": "La 57%, Zr 23%, O 19%"}, {"frequency_cm-1": 96, "symmetry": "Ag", "relative_intensity": null, "raman_active": true, "kinetic_energy": "La 58%, O 36%"}, {"frequency_cm-1": 99, "symmetry": "B2u (∥ b)", "relative_intensity": 4, "raman_active": false, "kinetic_energy": "La 89%"}, {"frequency_cm-1": 107, "symmetry": "B1u (∥ c)", "relative_intensity": 7, "raman_active": false, "kinetic_energy": "O 52%, La 31%, Zr 17%"}, {"frequency_cm-1": 109, "symmetry": "B3u (∥ a)", "relative_intensity": 11, "raman_active": false, "kinetic_energy": "La 74%, O 19%"}, {"frequency_cm-1": 111, "symmetry": "B2g", "relative_intensity": null, "raman_active": true, "kinetic_energy": "La 63%, Zr 24%"}, {"frequency_cm-1": 115, "symmetry": "B3u (∥ a)", "relative_intensity": 5, "raman_active": false, "kinetic_energy": "La 68%, O 23%"}, {"frequency_cm-1": 116, "symmetry": "B3g", "relative_intensity": null, "raman_active": true, "kinetic_energy": "La 94%"}, {"frequency_cm-1": 118, "symmetry": "B1g", "relative_intensity": null, "raman_active": true, "kinetic_energy": "La 93%"}, {"frequency_cm-1": 121, "symmetry": "B2g", "relative_intensity": null, "raman_active": true, "kinetic_energy": "La 53%, Zr 27%, O 20%"}, {"frequency_cm-1": 122, "symmetry": "B3u (∥ a)", "relative_intensity": 20, "raman_active": false, "kinetic_energy": "O 47%, Zr 28%, La 26%"}, {"frequency_cm-1": 125, "symmetry": "B2u (∥ b)", "relative_intensity": 3, "raman_active": false, "kinetic_energy": "Zr 53%, La 39%"}, {"frequency_cm-1": 126, "symmetry": "Au", "relative_intensity": null, "raman_active": false, "kinetic_energy": "Zr 56%, La 36%"}, {"frequency_cm-1": 137, "symmetry": "B3u (∥ a)", "relative_intensity": 2, "raman_active": false, "kinetic_energy": "Zr 53%, La 25%, O 22%"}, {"frequency_cm-1": 140, "symmetry": "B2g", "relative_intensity": null, "raman_active": true, "kinetic_energy": "La 43%, O 41%, Zr 16%"}, {"frequency_cm-1": 143, "symmetry": "Ag", "relative_intensity": null, "raman_active": true, "kinetic_energy": "La 44%, Zr 40%, O 16%"}, {"frequency_cm-1": 154, "symmetry": "B1u (∥ c)", "relative_intensity": 18, "raman_active": false, "kinetic_energy": "La 59%, O 27%"}, {"frequency_cm-1": 155, "symmetry": "B1g", "relative_intensity": null, "raman_active": true, "kinetic_energy": "Zr 78%, O 17%"}, {"frequency_cm-1": 160, "symmetry": "B3g", "relative_intensity": null, "raman_active": true, "kinetic_energy": "Zr 87%"}, {"frequency_cm-1": 166, "symmetry": "Ag", "relative_intensity": null, "raman_active": true, "kinetic_energy": "Zr 54%, O 40%"}, {"frequency_cm-1": 169, "symmetry": "Ag", "relative_intensity": null, "raman_active": true, "kinetic_energy": "La 69%, O 25%"}, {"frequency_cm-1": 171, "symmetry": "B2g", "relative_intensity": null, "raman_active": true, "kinetic_energy": "O 44%, La 30%, Zr 27%"}, {"frequency_cm-1": 196, "symmetry": "B1u (∥ c)", "relative_intensity": 7, "raman_active": false, "kinetic_energy": "La 49%, O 47%"}, {"frequency_cm-1": 203, "symmetry": "B2g", "relative_intensity": null, "raman_active": true, "kinetic_energy": "La 53%, O 29%, Zr 18%"}, {"frequency_cm-1": 209, "symmetry": "B3u (∥ a)", "relative_intensity": 0, "raman_active": false, "kinetic_energy": "O 71%, La 22%"}, {"frequency_cm-1": 220, "symmetry": "B1u (∥ c)", "relative_intensity": 0, "raman_active": false, "kinetic_energy": "O 55%, La 42%"}, {"frequency_cm-1": 223, "symmetry": "Ag", "relative_intensity": null, "raman_active": true, "kinetic_energy": "O 66%, La 21%"}, {"frequency_cm-1": 227, "symmetry": "Au", "relative_intensity": null, "raman_active": false, "kinetic_energy": "O 95%"}, {"frequency_cm-1": 230, "symmetry": "B3g", "relative_intensity": null, "raman_active": true, "kinetic_energy": "O 93%"}, {"frequency_cm-1": 232, "symmetry": "B2g", "relative_intensity": null, "raman_active": true, "kinetic_energy": "O 59%, La 27%"}, {"frequency_cm-1": 239, "symmetry": "B1g", "relative_intensity": null, "raman_active": true, "kinetic_energy": "O 83%"}, {"frequency_cm-1": 240, "symmetry": "B2u (∥ b)", "relative_intensity": 52, "raman_active": false, "kinetic_energy": "O 92%"}, {"frequency_cm-1": 269, "symmetry": "B2u (∥ b)", "relative_intensity": 39, "raman_active": false, "kinetic_energy": "O 95%"}, {"frequency_cm-1": 269, "symmetry": "B2g", "relative_intensity": null, "raman_active": true, "kinetic_energy": "O 88%"}, {"frequency_cm-1": 273, "symmetry": "B3g", "relative_intensity": null, "raman_active": true, "kinetic_energy": "O 94%"}, {"frequency_cm-1": 274, "symmetry": "Au", "relative_intensity": null, "raman_active": false, "kinetic_energy": "O 93%"}, {"frequency_cm-1": 278, "symmetry": "Ag", "relative_intensity": null, "raman_active": true, "kinetic_energy": "O 69%, Zr 16%"}, {"frequency_cm-1": 278, "symmetry": "B1g", "relative_intensity": null, "raman_active": true, "kinetic_energy": "O 99%"}, {"frequency_cm-1": 283, "symmetry": "B1u (∥ c)", "relative_intensity": 64, "raman_active": false, "kinetic_energy": "O 72%, La 16%"}, {"frequency_cm-1": 289, "symmetry": "Ag", "relative_intensity": null, "raman_active": true, "kinetic_energy": "O 70%, Zr 26%"}, {"frequency_cm-1": 293, "symmetry": "B1u (∥ c)", "relative_intensity": 17, "raman_active": false, "kinetic_energy": "O 54%, Zr 38%", "motion": "stretches Zr–O"}, {"frequency_cm-1": 295, "symmetry": "B3u (∥ a)", "relative_intensity": 100, "raman_active": false, "kinetic_energy": "O 54%, Zr 36%"}, {"frequency_cm-1": 296, "symmetry": "B2u (∥ b)", "relative_intensity": 1, "raman_active": false, "kinetic_energy": "O 98%"}, {"frequency_cm-1": 297, "symmetry": "B2g", "relative_intensity": null, "raman_active": true, "kinetic_energy": "O 44%, Zr 36%, La 20%"}, {"frequency_cm-1": 298, "symmetry": "B1g", "relative_intensity": null, "raman_active": true, "kinetic_energy": "O 94%"}, {"frequency_cm-1": 308, "symmetry": "B3u (∥ a)", "relative_intensity": 2, "raman_active": false, "kinetic_energy": "O 91%", "motion": "stretches Zr–O"}, {"frequency_cm-1": 311, "symmetry": "Au", "relative_intensity": null, "raman_active": false, "kinetic_energy": "O 99%"}, {"frequency_cm-1": 316, "symmetry": "B3g", "relative_intensity": null, "raman_active": true, "kinetic_energy": "O 95%"}, {"frequency_cm-1": 319, "symmetry": "B3u (∥ a)", "relative_intensity": 9, "raman_active": false, "kinetic_energy": "O 90%"}, {"frequency_cm-1": 326, "symmetry": "B1u (∥ c)", "relative_intensity": 16, "raman_active": false, "kinetic_energy": "O 75%, Zr 23%"}, {"frequency_cm-1": 335, "symmetry": "B1u (∥ c)", "relative_intensity": 41, "raman_active": false, "kinetic_energy": "O 89%", "motion": "stretches Zr–O"}, {"frequency_cm-1": 343, "symmetry": "B2u (∥ b)", "relative_intensity": 44, "raman_active": false, "kinetic_energy": "O 93%"}, {"frequency_cm-1": 343, "symmetry": "Au", "relative_intensity": null, "raman_active": false, "kinetic_energy": "O 93%"}, {"frequency_cm-1": 346, "symmetry": "Ag", "relative_intensity": null, "raman_active": true, "kinetic_energy": "O 94%"}, {"frequency_cm-1": 368, "symmetry": "B2g", "relative_intensity": null, "raman_active": true, "kinetic_energy": "O 96%"}, {"frequency_cm-1": 369, "symmetry": "B1g", "relative_intensity": null, "raman_active": true, "kinetic_energy": "O 98%"}, {"frequency_cm-1": 370, "symmetry": "B3g", "relative_intensity": null, "raman_active": true, "kinetic_energy": "O 98%"}, {"frequency_cm-1": 374, "symmetry": "B3u (∥ a)", "relative_intensity": 23, "raman_active": false, "kinetic_energy": "O 95%"}, {"frequency_cm-1": 391, "symmetry": "Ag", "relative_intensity": null, "raman_active": true, "kinetic_energy": "O 98%"}, {"frequency_cm-1": 399, "symmetry": "Ag", "relative_intensity": null, "raman_active": true, "kinetic_energy": "O 97%"}, {"frequency_cm-1": 399, "symmetry": "B2g", "relative_intensity": null, "raman_active": true, "kinetic_energy": "O 94%"}, {"frequency_cm-1": 404, "symmetry": "B3u (∥ a)", "relative_intensity": 20, "raman_active": false, "kinetic_energy": "O 94%"}, {"frequency_cm-1": 406, "symmetry": "B1u (∥ c)", "relative_intensity": 4, "raman_active": false, "kinetic_energy": "O 96%"}, {"frequency_cm-1": 420, "symmetry": "B3u (∥ a)", "relative_intensity": 0, "raman_active": false, "kinetic_energy": "O 95%", "motion": "stretches Zr–O"}, {"frequency_cm-1": 420, "symmetry": "Ag", "relative_intensity": null, "raman_active": true, "kinetic_energy": "O 99%", "motion": "stretches Zr–O"}, {"frequency_cm-1": 431, "symmetry": "B1u (∥ c)", "relative_intensity": 0, "raman_active": false, "kinetic_energy": "O 98%"}, {"frequency_cm-1": 439, "symmetry": "B2g", "relative_intensity": null, "raman_active": true, "kinetic_energy": "O 97%"}, {"frequency_cm-1": 445, "symmetry": "B2g", "relative_intensity": null, "raman_active": true, "kinetic_energy": "O 89%", "motion": "stretches Zr–O"}, {"frequency_cm-1": 445, "symmetry": "Ag", "relative_intensity": null, "raman_active": true, "kinetic_energy": "O 86%", "motion": "stretches Zr–O"}, {"frequency_cm-1": 496, "symmetry": "B3u (∥ a)", "relative_intensity": 0, "raman_active": false, "kinetic_energy": "O 98%"}, {"frequency_cm-1": 507, "symmetry": "Au", "relative_intensity": null, "raman_active": false, "kinetic_energy": "O 92%", "motion": "stretches Zr–O"}, {"frequency_cm-1": 507, "symmetry": "B2u (∥ b)", "relative_intensity": 61, "raman_active": false, "kinetic_energy": "O 92%", "motion": "stretches Zr–O"}, {"frequency_cm-1": 522, "symmetry": "B1u (∥ c)", "relative_intensity": 9, "raman_active": false, "kinetic_energy": "O 92%"}, {"frequency_cm-1": 550, "symmetry": "B2g", "relative_intensity": null, "raman_active": true, "kinetic_energy": "O 88%"}, {"frequency_cm-1": 550, "symmetry": "Ag", "relative_intensity": null, "raman_active": true, "kinetic_energy": "O 94%", "motion": "stretches Zr–O"}, {"frequency_cm-1": 582, "symmetry": "B3u (∥ a)", "relative_intensity": 3, "raman_active": false, "kinetic_energy": "O 91%", "motion": "stretches Zr–O"}, {"frequency_cm-1": 587, "symmetry": "B1u (∥ c)", "relative_intensity": 0, "raman_active": false, "kinetic_energy": "O 98%", "motion": "stretches Zr–O"}, {"frequency_cm-1": 591, "symmetry": "B2g", "relative_intensity": null, "raman_active": true, "kinetic_energy": "O 99%"}, {"frequency_cm-1": 603, "symmetry": "B3g", "relative_intensity": null, "raman_active": true, "kinetic_energy": "O 97%", "motion": "stretches Zr–O"}, {"frequency_cm-1": 603, "symmetry": "B1g", "relative_intensity": null, "raman_active": true, "kinetic_energy": "O 97%", "motion": "stretches Zr–O"}, {"frequency_cm-1": 611, "symmetry": "B1u (∥ c)", "relative_intensity": 4, "raman_active": false, "kinetic_energy": "O 98%", "motion": "stretches Zr–O"}, {"frequency_cm-1": 635, "symmetry": "B3u (∥ a)", "relative_intensity": 0, "raman_active": false, "kinetic_energy": "O 92%", "motion": "stretches Zr–O"}, {"frequency_cm-1": 651, "symmetry": "Ag", "relative_intensity": null, "raman_active": true, "kinetic_energy": "O 94%", "motion": "stretches Zr–O"}, {"frequency_cm-1": 657, "symmetry": "B2g", "relative_intensity": null, "raman_active": true, "kinetic_energy": "O 92%", "motion": "stretches Zr–O"}]}, "structure": {"cell": {"a": 7.765, "b": 3.907, "c": 16.525}, "sites": [["La", "4c", 0.1159, 0.25, 0.0832], ["La", "4c", 0.1322, 0.25, 0.7433], ["Zr", "4c", 0.1236, 0.25, 0.4289], ["O", "4c", 0.2882, 0.25, 0.3323], ["O", "4c", 0.3516, 0.25, 0.4986], ["O", "4c", 0.3922, 0.25, 0.6738], ["O", "4c", 0.4059, 0.25, 0.9671], ["O", "4c", 0.413, 0.25, 0.1518]], "relaxed_in": "r²SCAN", "starting_structure": "a calculated one from the Alexandria database"}, "ground_state": {"method": "r²SCAN", "program": "dft", "energy_above_hull_meV_per_atom": 20, "magnetic_order": "none"}, "notes_on_the_results": {"notes": ["The Born charges, as means over directions and each element's atoms, are 4.15 for La, 5.18 for Zr and −2.70 for O. A line's dipole needn't follow from the mean Born charges, since their principal values run from −4.22 to −1.57 for O."]}, "run_times": {"this_property": ["r²SCAN DFPT Γ-point phonons, permittivity and Born charges with their ground state (32 atoms, 16 k-points, further k-points of its own for the field's response): 2.6 min on 16 vCPUs (AMD EPYC)."]}}